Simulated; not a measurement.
{"formula": "CmP5", "space_group": "P2_1/m", "property": "relaxed structure and formation energy", "method": {"name": "r²SCAN", "program": "dft", "known_error": "On compounds of Pa to Cm in our tests, with or without rVV10, it missed over 50 measured formation enthalpies by 0.07 to 0.08 eV per atom and 147 volumes by 2.2% on average."}, "notes": ["DFT took every step of the relaxation. No distortion of lower symmetry was looked for, except any that an order of spins or orbitals brings, so the crystal may be unstable against one.", "The values with spin–orbit coupling rest on a further run, with no atom moved and the spins started along c. All the others leave it out. With Pa to Cm we haven't tested the coupling's effect on the formation energy against measurement, and it can differ much between functionals and between programs.", "The hull is built from a list of measured and predicted phases of these elements, in the same method. Most of those were relaxed by a learned potential and then loosely by DFT, which in a few left the potential's cell as it was.", "In our tests the cohesive energies of Th to Cm missed by up to 1 eV per atom.", "The density takes Cm's mass number as 247.", "A label such as P1 counts that element's sites, in the structure's order.", "Our list of phases has no other structure of this formula, so none was compared.", "Nearly all the compounds of Cm from which the hull is built are copies of like elements' compounds, so a missing competing phase is likelier than usual.", "Curium has no stable isotope, so this crystal is radioactive.", "Its gap is called direct or indirect in the zone of the magnetic cell, which is twice as large as the crystal's primitive cell and folds its bands.", "r²SCAN can choose the wrong magnetic order, or give one to a crystal that really has none."], "caution": "Some of these results are doubtful; see the notes after them.", "values": {"formation_energy_eV_per_atom": -0.605, "energy_above_hull_meV_per_atom": 0, "cohesive_energy_eV_per_atom": 4.06, "band_gap_eV": 0.33, "gap_is_direct": false, "least_direct_gap_eV": 0.35, "density_g_per_cm3": 5.31, "volume_Å3_per_atom": 20.96, "magnetic_order": "antiferromagnetic", "kind_of_order_is_decided_in_this_method": true, "net_moment_μB_per_formula_unit": 0.0, "formation_energy_with_spin_orbit_eV_per_atom": -0.598, "band_gap_with_spin_orbit_eV": 0.31, "dimensions_of_bonding": 3, "is_polar": false, "nearest_neighbours_Å": {"P–P": 2.16, "Cm–P": 2.99}, "neighbours": {"Cm": "8 P at 2.99 to 3.06 Å", "P1": "2 P at 2.21 Å (86° apart) and 2 Cm at 3.01 and 3.06 Å", "P2": "2 P at 2.16 and 2.21 Å (98° apart) and 2 Cm at 3.00 and 3.04 Å", "P3": "3 P (1 at 2.16, 1 at 2.19 and 1 at 2.21 Å) and 1 Cm at 2.99 Å"}, "lowest_mixture_of_other_formulas": [{"formula": "CmP7", "space_group": "P2_1/c", "share_of_atoms": 0.889, "formation_energy_eV_per_atom": -0.429, "structure_is_by_analogy": true}, {"formula": "CmP", "space_group": "Fm-3m", "share_of_atoms": 0.111, "formation_energy_eV_per_atom": -1.671, "structure_is_by_analogy": true}], "energy_above_that_mixture_meV_per_atom": -38}, "structure": {"cell": {"a": 5.006, "b": 9.5, "c": 5.415, "beta": 102.45}, "sites": [["Cm", "2e", 0.0088, 0.25, 0.3508], ["P", "2e", 0.287, 0.25, 0.901], ["P", "4f", 0.2913, 0.5307, 0.402], ["P", "4f", 0.3843, 0.591, 0.0452]], "relaxed_in": "r²SCAN", "before_relaxation": {"source": "a guess, made by putting other elements into another crystal's structure, with its cell estimated from like compounds, by learned potentials and a fit to DFT's volumes", "space_group": "P2_1/m", "cell": {"a": 4.895, "b": 9.635, "c": 5.564, "beta": 105.44}, "sites": [["Cm", "2e", 0.0085, 0.25, 0.3495], ["P", "2e", 0.2938, 0.25, 0.9022], ["P", "4f", 0.2956, 0.5304, 0.4013], ["P", "4f", 0.3862, 0.5899, 0.0482]]}}, "notes_on_the_results": {"notes": ["Through its 8 P, Cm shares edges with 2 Cm, and corners with 2 Cm.", "The formation energy is relative to antiferromagnetic distorted double hcp Cm and black P (measured enthalpies usually start from red P or else from white P, which lies higher).", "The relaxed crystal is itself among the listed phases, one built by analogy with a form of NdP₅.", "Spin–orbit coupling changes the gap by at most a third, and on average narrows the direct gaps by under a third of the least one, so the bands are taken not to be inverted by it.", "In r²SCAN, a gap as narrow as this crystal's is often half the real one, or less."]}, "run_times": {"relaxation_and_ground_state": ["r²SCAN single point, 8 runs (12 atoms, spin-polarised): from 36 s (40 k-points) to 69 s (90 k-points, light settings) on 4 vCPUs, summing to 7.5 min.", "r²SCAN single point, 14 runs (spin-polarised): from 16 s (24 atoms, 40 k-points, light settings) to 33 s (12 atoms, 160 k-points) on 16 vCPUs, summing to 5.3 min.", "r²SCAN relaxation (12 atoms, 90 k-points, spin-polarised, 8 steps): 54 s on 16 vCPUs (AMD EPYC).", "r²SCAN single point with band energies, 4 runs (24 atoms, spin-polarised): from 13 s (24 k-points, bands at 14 k-points) to 58 s (90 k-points, bands at 24 k-points) on 16 vCPUs, summing to 2.8 min.", "r²SCAN+SOC single point with band energies, 2 runs (24 atoms, 24 k-points): 2.1 min (bands at 14 k-points) and 37 min (with a search for the band edges over many further k-points) on 16 vCPUs.", "Together these used 13 vCPU-hours."]}}